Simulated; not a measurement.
{"formula": "NpCu5Al7", "space_group": "Imm2", "property": "orbital make-up of the electronic states", "method": {"name": "r²SCAN, with Löwdin's projections of the states", "program": "our DFT code", "known_error": "In our tests on 61 crystals, our DFT code and VASP agreed within 0.05 eV on a centre and 1 point on a share nine times in ten, but another choice of orbitals often changes a share by 10 to 60% of itself, and typically moves a centre by 0.1 eV, or by 0.3 for an early metal's d and 0.7 for a metal's p."}, "notes": ["Our DFT code projects the states on free atoms' orbitals, made orthogonal by Löwdin's method, and our own script averages over energy, so counts and shares are approximate.", "A shell's centre is the mean energy of the middle 80% of its filled states, over all its element's atoms, and its marks are the means around their 10% and 90% points. Its count includes its share of the bonds, so a formally empty shell has one too.", "Energies are from the Fermi level, and states are counted down to −12 eV, or −17 for Np 6d and Al 3p. A shell may have gaps between its marks, so its centre is a mean and needn't be a level. Weight in a distant band can pull a mark far out, and the centre too.", "In reality the 5f states of Np are much changed by spin–orbit coupling and by correlation, which are left out, so their figures are only a rough guide.", "Densities of states are of both spins, and are converged to about 5%, except beside narrow peaks and in dips. Those at the Fermi level are averaged over about 0.1 eV, so beside a steep edge they take in its tail.", "The rest of the states lies in shells that aren't named, such as most elements' outer s, or in no orbital, as between the atoms. Most metals' empty p shells aren't projected on, so their neighbours' counts and shares take in part of that weight.", "The d shell of Np is wide enough to take in part of the neighbours' states, so its weight in the filled states and at the Fermi level can be too high.", "The remaining notes are on the crystal's structure and ground state.", "A partly filled 5f shell has several states in r²SCAN, and a calculation can end in one that is up to 0.1 eV per atom above the lowest, with another gap and another ranking of the magnetic orders. In our tests, r²SCAN's volumes for metals with moments on uranium, plutonium or americium ran from 6% too small to 15% too large.", "The ground state's moments on neptunium are the spins alone, without the orbital moments that spin–orbit coupling brings. The real moments on neptunium, and their order, may be quite different, and in many such metals they vanish.", "DFT can miss strong correlation in the 5f bands of neptunium, so the real states at the Fermi level may be quite different.", "r²SCAN can give a metal moments that are too large, or that the real one lacks, and can choose the wrong order."], "values": {"filled_shells": {"Np 6d": {"electrons_per_atom": 3.2, "centre_eV": -2.91, "lower_mark_eV": -6.8, "upper_mark_eV": -0.6}, "Np 5f": {"electrons_per_atom": 4.1, "centre_eV": -0.98, "lower_mark_eV": -1.9, "upper_mark_eV": -0.5}, "Cu 3d": {"electrons_per_atom": 9.7, "centre_eV": -3.87, "lower_mark_eV": -5.0, "upper_mark_eV": -2.7}, "Al 3p": {"electrons_per_atom": 2.3, "centre_eV": -4.01, "lower_mark_eV": -8.2, "upper_mark_eV": -0.9}}, "states_at_the_fermi_level_per_eV_per_atom": 0.24, "mean_states_per_eV_per_atom_in_ranges_from_the_fermi_level": {"−1.5 to 0 eV": 0.5, "−0.3 to 0 eV": 0.3, "0 to 0.3 eV": 0.24, "0 to 1.5 eV": 0.44}, "shares_at_the_fermi_level_percent": {"Al 3p": 40, "Np 5f": 16, "Np 6d": 14, "Cu 3d": 10, "the rest": 20}, "states_at_the_fermi_level_per_eV_per_atom_of_its_element": {"Np 6d": 0.42, "Np 5f": 0.48, "Cu 3d": 0.062, "Al 3p": 0.18}}, "structure": {"cell": {"a": 5.035, "b": 8.725, "c": 8.702}, "sites": [["Np", "2a", 0, 0, 0], ["Cu", "2b", 0, 0.5, 0.2716], ["Cu", "8e", 0.2488, 0.2518, 0.7487], ["Al", "2a", 0, 0, 0.351], ["Al", "2a", 0, 0, 0.6539], ["Al", "2b", 0, 0.5, 0.725], ["Al", "4d", 0, 0.2906, 0.4935], ["Al", "4d", 0, 0.3477, 0.0072]], "relaxed_in": "r²SCAN", "starting_structure": "a calculated one from the Alexandria database"}, "ground_state": {"method": "r²SCAN", "program": "our DFT code", "energy_above_hull_meV_per_atom": 0, "magnetic_order": "antiferromagnetic"}, "notes_on_the_results": {"notes": ["Within 1.5 eV of the Fermi level the density of states, per eV and atom and averaged over about 0.1 eV, is highest (0.80) at −0.80 eV. Within 1.5 eV of the Fermi level it is lowest (0.22) at +0.05 eV."]}, "run_times": {"this_property": ["Our DFT code, r²SCAN single point with density of states (26 atoms, 112 k-points, 832-point k-mesh for the density of states, spin-polarised): 3.6 min on 16 vCPUs (Intel Xeon)."]}}